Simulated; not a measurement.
{"formula": "ScHfFeRu", "space_group": "P4mm", "property": "orbital make-up of the electronic states", "method": {"name": "r²SCAN, with Löwdin's projections of the states", "program": "our DFT code", "known_error": "In our tests on 61 crystals, our DFT code and VASP agreed within 0.05 eV on a centre and 1 point on a share nine times in ten, but another choice of orbitals often changes a share by 10 to 60% of itself, and typically moves a centre by 0.1 eV, or by 0.3 for an early metal's d and 0.7 for a metal's p."}, "notes": ["Our DFT code projects the states on free atoms' orbitals, made orthogonal by Löwdin's method, and our own script averages over energy, so counts and shares are approximate.", "A shell's centre is the mean energy of the middle 80% of its filled states, over all its element's atoms, and its marks are the means around their 10% and 90% points. Its count includes its share of the bonds, so a formally empty shell has one too.", "Energies are from the Fermi level, and states are counted down to −12 eV, or −17 for Sc 3d and Hf 5d. A shell may have gaps between its marks, so its centre is a mean and needn't be a level. Weight in a distant band can pull a mark far out, and the centre too.", "Densities of states are of both spins, and are converged to about 5%, except beside narrow peaks and in dips. Those at the Fermi level are averaged over about 0.1 eV, so beside a steep edge they take in its tail.", "The rest of the states lies in shells that aren't named, such as most elements' outer s, or in no orbital, as between the atoms. Most metals' empty p shells aren't projected on, so their neighbours' counts and shares take in part of that weight.", "The d shell of Sc is wide enough to take in part of the neighbours' states, so its weight in the filled states and at the Fermi level can be too high.", "These states are calculated without spin–orbit coupling, which would split Hf 5d.", "The remaining notes are on the crystal's structure and ground state.", "r²SCAN puts the magnetic metals Cr, Fe and Co too low in energy beside many of their compounds, so one that has been made can seem unstable, most of all where that element is among its competing phases.", "r²SCAN can give a metal moments that are too large, or that the real one lacks, and can choose the wrong order."], "structure": {"cell": {"a": 3.21, "c": 6.379}, "sites": [["Sc", "1a", 0, 0, 0], ["Hf", "1a", 0, 0, 0.4999], ["Fe", "1b", 0.5, 0.5, 0.2575], ["Ru", "1b", 0.5, 0.5, 0.7436]], "relaxed_in": "r²SCAN", "starting_structure": "a calculated one from the Alexandria database"}, "values": {"filled_shells": {"Sc 3d": {"electrons_per_atom": 1.9, "centre_eV": -1.78, "lower_mark_eV": -3.6, "upper_mark_eV": -0.4}, "Hf 5d": {"electrons_per_atom": 3.1, "centre_eV": -2.42, "lower_mark_eV": -4.0, "upper_mark_eV": -0.7}, "Fe 3d": {"electrons_per_atom": 6.8, "centre_eV": -1.9, "lower_mark_eV": -3.2, "upper_mark_eV": -0.3}, "Ru 4d": {"electrons_per_atom": 7.5, "centre_eV": -2.29, "lower_mark_eV": -3.7, "upper_mark_eV": -1.1}}, "states_at_the_fermi_level_per_eV_per_atom": 0.79, "mean_states_per_eV_per_atom_in_ranges_from_the_fermi_level": {"−1.5 to 0 eV": 1.06, "−0.3 to 0 eV": 0.89, "0 to 0.3 eV": 0.77, "0 to 1.5 eV": 0.55}, "shares_at_the_fermi_level_percent": {"Fe 3d": 54, "Sc 3d": 14, "Hf 5d": 10, "Ru 4d": 9, "the rest": 14}, "states_at_the_fermi_level_per_eV_per_atom_of_its_element": {"Sc 3d": 0.43, "Hf 5d": 0.3, "Fe 3d": 1.7, "Ru 4d": 0.27}}, "ground_state": {"method": "r²SCAN", "program": "our DFT code", "energy_above_hull_meV_per_atom": 132, "magnetic_order": "antiferromagnetic"}, "notes_on_the_results": {"notes": ["Within 1.5 eV of the Fermi level the density of states, per eV and atom and averaged over about 0.1 eV, is highest (1.45) at −1.25 eV. Within 1.5 eV of the Fermi level it is lowest (0.34) at +1.00 eV."]}, "run_times": {"this_property": ["Our DFT code, r²SCAN single point with density of states (16 atoms, 363 k-points, 1,200-point k-mesh for the density of states, spin-polarised): 2.1 min on 16 vCPUs (AMD EPYC)."]}}